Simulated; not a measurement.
{"formula": "Sr2CoScPO3", "space_group": "P4/nmm", "property": "lattice thermal conductivity", "of": {"temperature_K": 600}, "method": {"name": "the phonons' Boltzmann equation with three-phonon, four-phonon and isotope scattering but none by electrons or spins, and wave-like tunnelling between branches, on forces from r²SCAN", "program": "The DFT code, phono3py 4.13 and FourPhonon 1.3, with our own scripts for the force constants", "known_error": "In our tests near 300 K, some in PBEsol, crystals that were too anharmonic for this method or had imaginary modes came out at 0.3 to 4 times the measured value."}, "notes": ["The crystal is taken as perfectly ordered, and any mixing of its elements on one kind of site, as in a solid solution, would usually lower the conductivity, and greatly if their masses differ widely.", "An element's sites are numbered in the order in which the structure lists them.", "The supercells' electrons are smeared by 0.2 eV, which weakens any anomaly that comes from the Fermi surface.", "Wavevectors q are in the reciprocal axes of the conventional cell.", "The remaining notes are on the crystal's structure and ground state.", "Without a U, r²SCAN can turn an insulating oxide or halide with moments into a metal.", "r²SCAN can give a metal moments that are too large, or that the real one lacks, and can choose the wrong order."], "caution": "Some of these results are doubtful; see the notes after them.", "structure": {"origin_choice": 2, "cell": {"a": 4, "c": 15.38}, "sites": [["Sr", "2c", 0.25, 0.25, 0.1771], ["Sr", "2c", 0.25, 0.25, 0.4117], ["Co", "2a", 0.75, 0.25, 0], ["Sc", "2c", 0.25, 0.25, 0.698], ["P", "2c", 0.25, 0.25, 0.9337], ["O", "2c", 0.25, 0.25, 0.5688], ["O", "4f", 0.75, 0.25, 0.279]], "relaxed_in": "r²SCAN", "starting_structure": "a calculated one from the Open Quantum Materials Database"}, "values": {"conductivity_W_per_m_K": null}, "ground_state": {"method": "r²SCAN", "program": "dft", "energy_above_hull_meV_per_atom": 0, "magnetic_order": "ferromagnetic", "kind_of_order_is_decided_in_this_method": false}, "notes_on_the_results": {"notes": ["The conductivity isn't settled, since at 600 K the calculated widths of its phonons are on average 18.0% of their frequencies, counting none as over 100%, and we trust this perturbation theory only up to 8%. Without four-phonon scattering, whose calculated rates are unsure once they are so high, the mean width would be 6.9%. The fitted force constants give no imaginary phonon.", "The solution itself came to 1.42 W/(m K), as a mean over directions. That and the figures below may be far off, and count as no values. In our tests, crystals that were too anharmonic mostly came out at 0.4 to 0.9 times their measured conductivities, but CuI at 4 times. The force constants were fitted to the forces in 68 randomly displaced supercells, without the long-range forces of Born charges, which need a gap.", "By direction, the solution came to 1.71 W/(m K) in the plane of a and b, and 0.84 along c.", "The forces are those of the ferromagnetic state that was calculated, at 0 K. Heat that the spins carry is left out, and so is their scattering of phonons. That scattering would lower the lattice's part, above all where the spins are disordered. In r²SCAN the crystal has no gap, or one of under 0.1 eV. Heat that electrons carry, which is most of a good metal's, is left out, and so is their scattering of phonons. In our test, InAs, InSb and black phosphorus, whose calculated gaps are under 0.1 eV, came within 13% of their measured conductivities. Cu, TiC and θ-TaN came within 15% of the lattice's part in published calculations that have that scattering, but W was 4 times as high. Al was about 2 to 3.5 times as high as published even without it. TiN, HfN, TaC and NbC, which were checked for their high values, were 4 to 9 times as high as published lattice parts.", "The heat capacity is 2.57 MJ/(m³ K). In displacements as large as classical thermal motion's, the cubic forces are 22% of the harmonic ones. The strongest bonds set that figure, which says little of a loosely held atom. Over all the modes, most of which carry little heat, the phonons' widths are on average 18.0% of their frequencies, and would be 6.9% without four-phonon scattering. Four-phonon collisions make 34% of the scattering of those that carry the heat.", "Half of the heat is carried by phonons below 151 cm⁻¹, and nine tenths below 439, in a spectrum that reaches 756 and whose widest gap runs from 474 to 547. Half is carried by free paths of over 1.3 nm, in modes that hold 4.1% of the heat capacity. Half is carried by phonons that are faster than 3.2 km/s, and half by those that live longer than 0.52 ps. These medians follow whichever modes still carry the heat, so more scattering can raise them. Those figures are of the mean over directions. In the worst one, half of the heat is carried by modes that hold 0.03% of the heat capacity, and the carriers' velocities have a median component that way of 2.9 km/s, and their lifetimes a median of 4.3 ps. In the best, those are 3.0%, 2.6 km/s and 0.44 ps.", "By frequency, in steps of 100 cm⁻¹ from zero, the shares of the heat are 41, 14, 11, 19, 7, 2 and 4%, with 3% above 700. By branch, counted from the lowest at each wavevector, the first 6 carry 12, 11, 9, 3, 6 and 1%, and the other 42 together 60%.", "These are the 8 modes with the largest shares of the heat on this mesh of 507 wavevectors, each with its number of equivalent wavevectors, its frequency, speed and lifetime, and their joint share: branch 1 at q = (1/13, 0, 0), ×4, 22 cm⁻¹, 3.4 km/s, 13 ps, 3.7%; branch 5 at q = (1/13, 0, 1/3), ×8, 57 cm⁻¹, 5.0 km/s, 2.8 ps, 3.4%; branch 3 at q = (0, 0, 1/3), ×2, 38 cm⁻¹, 5.1 km/s, 7.1 ps, 2.8%; branch 3 at q = (1/13, 0, 0), ×4, 39 cm⁻¹, 5.6 km/s, 3.3 ps, 2.5%; branch 2 at q = (0, 0, 1/3), ×2, 25 cm⁻¹, 3.3 km/s, 13 ps, 2.3%; branch 1 at q = (0, 0, 1/3), ×2, 25 cm⁻¹, 3.3 km/s, 13 ps, 2.3%; branch 5 at q = (1/13, 1/13, 1/3), ×8, 69 cm⁻¹, 4.9 km/s, 1.7 ps, 1.7%; branch 2 at q = (1/13, 0, 1/3), ×8, 35 cm⁻¹, 3.5 km/s, 2.7 ps, 1.6%. The modes nearest Γ also stand for the longer waves that the mesh misses, so their shares, and those of the lowest frequencies, depend on the mesh. The four-phonon rates are sampled at random, so the lifetime and share of a mode that is scattered mostly that way can be far off.", "It would be 54% higher without four-phonon scattering, the same with one isotope of each element, and the same by relaxation times, which treat every collision as resisting the flow. Tunnelling between modes gives 34% of it, or 0.49 W/(m K), which is left out of the shares of the heat above. Our own correction for the longest sound waves, which phono3py's mesh samples poorly, gives 7% of the conductivity. In grains of 100 nm, whose walls scatter every phonon, it is 1.35 W/(m K), or 95% as much. Of the heat in those grains, tunnelling aside, half is carried below 179 cm⁻¹ and nine tenths below 447, and the lowest three branches carry 27%. With the bulk crystal's tunnelling, the conductivity within such a grain is 1.65 W/(m K) along a, 1.65 along b and 0.74 along c. Tunnelling isn't calculated again for the mean values without four-phonon scattering, with one isotope of each element and in grains, but is held at 0.49 W/(m K).", "By the fitted force constants, the lowest optical mode at Γ is 64 cm⁻¹, moving the atoms mostly perpendicular to c, with 75% of its kinetic energy on Sr (45% on Sr2 and 30% on Sr1), 14% on Sc and 11% on O (11% on O2); and the lowest mode of the waves that double the cell, at M, is 34 cm⁻¹, moving the atoms mostly perpendicular to c, with 67% of its kinetic energy on O (54% on O1 and 13% on O2) and 32% on Sr (31% on Sr2). Under 40 cm⁻¹ the fit can be off by tens of cm⁻¹, and can hide a weak instability.", "At 600 K its phonons are strongly damped. Heat then also shifts their frequencies, which is left out, and can change the value by a third or more.", "A separate calculation of its harmonic spectrum, by frozen waves, found no imaginary mode at its own wavevectors.", "The remaining notes are on the crystal's structure and ground state.", "The magnetic order is undecided, since the lowest states are too close to rank with confidence."]}, "run_times": {"this_property": ["Drawing of randomly displaced supercells: 1 s on 4 vCPUs (AMD EPYC).", "r²SCAN single point, 72 runs (spin-polarised): from 44 s (48 atoms, 24 k-points) to 4.8 min (80 atoms, 48 k-points) on 16 vCPUs (AMD EPYC), summing to 2.2 h.", "phono3py and FourPhonon, phonon Boltzmann transport with three-phonon scattering and randomly sampled four-phonon processes, after a fit of force constants to given forces (16 atoms, 507 three-phonon q-points): 4.1 min on 16 vCPUs (AMD EPYC).", "Together these used 37 vCPU-hours."]}}